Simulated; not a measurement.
{"formula": "Ca5Ga6O14", "space_group": "Cmc2_1", "property": "point defect", "of": {"defect": "Cl on O's site", "site": ["O", "8b", 0.1608, 0.1494, 0.9096]}, "method": {"name": "r²SCAN supercell at one k-point, searched from several starting structures in PBEsol, corrected for its size, and set against HSE06's band edges", "program": "VASP 6.6.1, with our DFT code for the band edges and the permittivity, and pydefect 0.10.1 for the correction", "known_error": "Twenty donors' levels were 0.15 eV from measured ones on average, but the seven deeper than 0.1 eV were 0.4 off and the worst 1.4; formation energies were 0.5 eV off for Schottky and Frenkel pairs, nearly all in halides, and a like calculation of neutral oxygen vacancies was 0.8 eV off."}, "notes": ["Charges from +1 to −1 were calculated, in a supercell of 100 atoms whose images lie 11.3 Å apart. There, at one mean-value k-point, away from Γ, VASP relaxed ten defect structures with PBEsol, and then, with r²SCAN, the best at each charge that the defect held. A relaxation stops, often at its first step in the second functional, once it is predicted to gain under 4 meV more in the first or 8 meV in the second, and that gain is counted. One that runs out of steps may have up to 50 meV left. The size correction (after Kumagai and Oba) uses a static permittivity of 7.8 to 11.8 by axis. Of three sites it is on the one that is lowest at a charge of +1, by 0.83 and 1.70 eV in PBEsol. Its other charges were started only there, and on another site its levels may differ. Of the nine sites that O has, only three were calculated.", "The remaining notes are on the crystal's structure and ground state.", "The gap in r²SCAN is typically 20 to 30% too narrow, by our tests."], "caution": "Some of these results are doubtful; see the notes after them.", "structure": {"cell": {"a": 11.49, "b": 11.269, "c": 10.473}, "sites": [["Ca", "4a", 0, 0.0268, 0], ["Ca", "8b", 0.1427, 0.316, 0.0452], ["Ca", "8b", 0.1586, 0.3999, 0.4974], ["Ga", "4a", 0, 0.1997, 0.3049], ["Ga", "4a", 0, 0.4997, 0.2799], ["Ga", "8b", 0.1437, 0.1453, 0.7371], ["Ga", "8b", 0.244, 0.097, 0.2687], ["O", "4a", 0, 0.1129, 0.6723], ["O", "4a", 0, 0.2005, 0.1314], ["O", "4a", 0, 0.3534, 0.3672], ["O", "4a", 0, 0.4884, 0.1082], ["O", "8b", 0.1253, 0.1245, 0.3794], ["O", "8b", 0.1263, 0.4342, 0.8665], ["O", "8b", 0.1608, 0.1494, 0.9096], ["O", "8b", 0.2138, 0.2781, 0.6626], ["O", "8b", 0.2346, 0.028, 0.654]], "relaxed_in": "r²SCAN", "starting_structure": "a calculated one from the Materials Project"}, "values": {"host_band_gap_eV": 4.91, "stable_charges": null, "transition_levels": [{"charges": "+1/0", "above_valence_band_eV": null, "below_conduction_band_eV": null}, {"charges": "0/-1", "above_valence_band_eV": null, "below_conduction_band_eV": null}], "formation_energy_with_fermi_level_at_valence_band_top_eV": {"+1": -2.25, "0": null, "-1": 6.63}, "formation_energy_with_fermi_level_in_mid_gap_eV": 0.2, "growth_for_these_energies": {"favours_the_defect": "most", "chemical_potentials_from_elements_at_0_K_eV": {"Cl": -2.95, "O": -3.63}, "in_equilibrium_with": ["elemental Ga", "solid CaO from the Materials Project", "solid Ca₆Ga₇O₁₆Cl (structure by analogy)"]}, "unpaired_electrons": {"+1": 0, "0": 1, "-1": 0}}, "ground_state": {"method": "r²SCAN", "program": "our DFT code", "energy_above_hull_meV_per_atom": 2, "magnetic_order": "none"}, "notes_on_the_results": {"notes": ["Aligned by the mean electrostatic potential, HSE06's valence-band top lies 0.76 eV below r²SCAN's, and its conduction-band bottom 0.34 eV above r²SCAN's, whose gap is 3.81 eV with the supercell's settings. Unless it is said below, a deep level stays put while those edges move, so its depth changes by that edge's shift.", "The charges' crossing (+1/−1) lies 4.44 eV above the valence-band top.", "At a charge of +1, it has 1 Ga at 2.26 Å and 3 Ca at 2.74 to 2.82 Å, where O had 1 Ga at 1.82 Å and 3 Ca at 2.34 to 2.49 Å. At a charge of −1, it has 1 Ga at 2.43 Å and 3 Ca at 2.66 to 2.84 Å, where O had 1 Ga at 1.82 Å and 3 Ca at 2.34 to 2.49 Å, and one O atom has moved 1.7 Å off its site. At a charge of 0 the defect has the localised electron. 40% of its orbital is on one Ga, with 36% in all on two O nearby. The Ga's 3 bonds to O, of 1.77 to 1.83 Å, lengthen by between 0.10 and 0.13 Å, and its bond to Cl, of 2.26 Å, lengthens by 0.23 Å. The Ga moves 0.50 Å relative to those neighbours.", "These energies put the crystal 2 meV per atom above its competing phases of other formulas, which is within the functional's error, so it is taken as level with them, which narrows the chemical potentials' range or fixes them.", "The following capture's numbers are only for information, and aren't settled, since the energy of one of its two charges isn't. At a charge of 0 the defect can capture a hole from the valence-band top, which frees 4.30 eV. The atoms then move, by 5.5 amu^½ Å in mass-weighted distance, and give 2.01 eV to phonons, so the emission peaks at 2.29 eV. Of that relaxation, 0.33 eV is the correction for the cell's size, mostly for the ions' polarisation beyond it. The motion and its forces are only those within the cell. By the forces that set off that motion, the phonons' mean energy is 45 meV, and so the Huang–Rhys factor is 44. That makes the band 0.71 eV wide at half its height in the cold, and 0.85 eV at 300 K. The two states' parabolas cross 0.65 eV up, which is the classical barrier to capture without light. Any error in HSE06's gap passes into these energies.", "At a charge of −1 the extra electrons spread widely from each of the search's usual starting structures that settled in PBEsol, whose conduction band lies too low. So three distorted starting structures were relaxed again at a k-point where that band lies 0.70 eV higher. The lowest structure that kept those electrons localised was relaxed in r²SCAN at the usual k-point, and kept them there too.", "At a charge of 0 the electron is loosely trapped. In our tests such ones came out up to 1.1 eV deeper than in HSE06, so that charge's energy and levels aren't settled.", "These numbers aren't settled, and are only for information. The charges that came out stable are +1, 0 and −1. With the Fermi level at the valence-band top, the formation energy came out at 2.04 eV at a charge of 0. A localised carrier's energy is from an orbital of the distorted cell without it, and moves with its band edge from r²SCAN to HSE06. Counted from the valence-band top, the runs put the level (+1/0) at 4.30 eV and the level (0/−1) at 4.58 eV.", "Cl₂ and O₂ are taken as no richer than at 1000 K and 1 bar, and all else is at 0 K. With the Fermi level less than 2.25 eV above the valence-band top its energy is below zero, so it would form until it had pushed the Fermi level back.", "Only the nearest neighbours are listed, so longer bonds may be left out. HSE06 often makes so wide a gap too narrow, by a few tenths of an eV or, in the widest, by over 2 eV, so levels may lie further from one edge or both than is given, and one just inside the true gap may be missed. The edges' error also passes into the formation energies of charged states, and of those with a shallow or localised carrier."]}, "run_times": {"this_property": ["Our DFT code, r²SCAN single point (50 atoms, 16 k-points): 30 s on 4 vCPUs (AMD EPYC).", "Our DFT code, HSE06 single point with band energies (50 atoms, 8 k-points, bands at 1 k-point): 5.7 min on 16 vCPUs (AMD EPYC).", "Our DFT code, r²SCAN single point with band energies (50 atoms, 32 k-points, bands at 4 k-points): 14 s on 16 vCPUs (AMD EPYC).", "Our DFT code, r²SCAN DFPT Γ-point phonons, permittivity and Born charges with their ground state (50 atoms, 16 k-points, further k-points of its own for the field's response): 5.0 min on 16 vCPUs (AMD EPYC).", "pydefect, finite-size charge corrections, 13 runs: 2 to 3 s each on 4 vCPUs, summing to 31 s.", "Its runs, timed or not, include those on the perfect crystal, and any on an element, but not those behind its hull of competing phases."]}}